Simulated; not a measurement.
{"formula": "Ac(OH)2Cl", "space_group": "Pnma", "property": "band gap", "method": {"name": "HSE06, without phonons or spin–orbit coupling, but for the values that name the coupling", "program": "dft"}, "notes": ["The change that spin–orbit coupling makes to the gap is from HSE06 made self-consistent with it."], "values": {"band_gap_eV": 6.43, "gap_type": "direct", "valence_top_at": "Γ", "conduction_bottom_at": "Γ", "least_direct_gap_eV": 6.43, "band_gap_with_spin_orbit_eV": 6.34, "least_direct_gap_with_spin_orbit_eV": 6.34}, "structure": {"cell": {"a": 12.902, "b": 4.153, "c": 6.496}, "sites": [["Ac", "4c", 0.0699, 0.25, 0.2458], ["O", "4c", 0.0406, 0.25, 0.6387], ["O", "4c", 0.4162, 0.25, 0.4986], ["H", "4c", 0.1074, 0.25, 0.7063], ["H", "4c", 0.349, 0.25, 0.4332], ["Cl", "4c", 0.2746, 0.25, 0.9464]], "relaxed_in": "r²SCAN", "starting_structure": "a guess, made by putting other elements into another crystal's structure, and relaxing or resizing it with learned potentials"}, "ground_state": {"method": "r²SCAN", "program": "dft", "energy_above_hull_meV_per_atom": 0, "band_gap_eV": 5.59, "band_gap_with_spin_orbit_eV": 5.52, "magnetic_order": "none"}, "notes_on_the_results": {"on_the_method": {"known_error": "In our tests on 19 crystals other than halides to which it gave over 6 eV, HSE06 missed the measured gap, mostly an edge of absorption, by 0.65 eV on average, and was usually too narrow."}}, "run_times": {"this_property": ["HSE06 single point with band energies (24 atoms, 20 k-points, bands at 5 k-points): 43 s on 32 vCPUs (Intel Xeon).", "HSE06 single point (24 atoms, 18 k-points): 38 s on 16 vCPUs (Intel Xeon).", "HSE06+SOC single point (24 atoms, 18 k-points): 35 min on 32 vCPUs (Intel Xeon).", "Together these used 19 vCPU-hours."]}}